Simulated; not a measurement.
{"formula": "Sc12Ni6In", "space_group": "Im-3", "property": "orbital make-up of the electronic states", "method": {"name": "r²SCAN, with Löwdin's projections of the states", "program": "our DFT code", "known_error": "In our tests on 61 crystals, our DFT code and VASP agreed within 0.05 eV on a centre and 1 point on a share nine times in ten, but another choice of orbitals often changes a share by 10 to 60% of itself, and typically moves a centre by 0.1 eV, or by 0.3 for an early metal's d and 0.7 for a metal's p."}, "notes": ["Our DFT code projects the states on free atoms' orbitals, made orthogonal by Löwdin's method, and our own script averages over energy, so counts and shares are approximate.", "A shell's centre is the mean energy of the middle 80% of its filled states, over all its element's atoms, and its marks are the means around their 10% and 90% points. Its count includes its share of the bonds, so a formally empty shell has one too.", "Energies are from the Fermi level, and states are counted down to −12 eV, or −17 for Sc 3d, In 5s and In 5p. A shell may have gaps between its marks, so its centre is a mean and needn't be a level. Weight in a distant band can pull a mark far out, and the centre too.", "Densities of states are of both spins, and are converged to about 5%, except beside narrow peaks and in dips. Those at the Fermi level are averaged over about 0.1 eV, so beside a steep edge they take in its tail.", "The rest of the states lies in shells that aren't named, such as most elements' outer s, or in no orbital, as between the atoms. Most metals' empty p shells aren't projected on, so their neighbours' counts and shares take in part of that weight.", "The d shell of Sc is wide enough to take in part of the neighbours' states, so its weight in the filled states and at the Fermi level can be too high.", "These states are calculated without spin–orbit coupling, which would split In 5p."], "caution": "The crystal's structure or ground state is in some doubt; see the notes after the results.", "values": {"filled_shells": {"Sc 3d": {"electrons_per_atom": 1.8, "centre_eV": -1.48, "lower_mark_eV": -3.3, "upper_mark_eV": -0.2}, "Ni 3d": {"electrons_per_atom": 8.9, "centre_eV": -2.25, "lower_mark_eV": -3.1, "upper_mark_eV": -1.3}, "In 5s": {"electrons_per_atom": 1.3, "centre_eV": -5.81, "lower_mark_eV": -6.6, "upper_mark_eV": -3.2}, "In 5p": {"electrons_per_atom": 3.1, "centre_eV": -1.77, "lower_mark_eV": -3.5, "upper_mark_eV": -0.5}}, "states_at_the_fermi_level_per_eV_per_atom": 0.88, "mean_states_per_eV_per_atom_in_ranges_from_the_fermi_level": {"−1.5 to 0 eV": 0.81, "−0.3 to 0 eV": 1.03, "0 to 0.3 eV": 0.78, "0 to 1.5 eV": 1.08}, "shares_at_the_fermi_level_percent": {"Sc 3d": 64, "Ni 3d": 14, "In 5p": 2, "the rest": 19}, "states_at_the_fermi_level_per_eV_per_atom_of_its_element": {"Sc 3d": 0.89, "Ni 3d": 0.39, "In 5s": 0.009, "In 5p": 0.37}}, "structure": {"cell": {"a": 9.019}, "sites": [["Sc", "24g", 0, 0.1896, 0.298], ["Ni", "12e", 0.1286, 0, 0.5], ["In", "2a", 0, 0, 0]], "relaxed_in": "r²SCAN", "starting_structure": "a calculated one from the Alexandria database"}, "ground_state": {"method": "r²SCAN", "program": "our DFT code", "energy_above_hull_meV_per_atom": 13, "magnetic_order": "ferromagnetic", "kind_of_order_is_decided_in_this_method": false}, "notes_on_the_results": {"notes": ["Within 1.5 eV of the Fermi level the density of states, per eV and atom and averaged over about 0.1 eV, is highest (1.78) at +1.05 eV. Within 1.5 eV of the Fermi level it is lowest (0.27) at +0.35 eV.", "The remaining notes are on the crystal's structure and ground state.", "The magnetic order is undecided, since the lowest states are too close to rank with confidence. DFT often gives a metal weak moments that the real one lacks, so this one's may not be real."]}, "run_times": {"this_property": ["Our DFT code, r²SCAN single point with density of states (19 atoms, 6×6×6 k-mesh, 11×11×11 k-mesh for the density of states, spin-polarised): 78 s on 16 vCPUs (AMD EPYC)."]}}